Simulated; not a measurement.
{"formula": "ZnBe2S3", "space_group": "Fdd2", "property": "band gap", "method": {"name": "HSE06, without phonons or spin–orbit coupling, but for the values that name the coupling", "program": "dft"}, "structure": {"cell": {"a": 7.147, "b": 21.422, "c": 10.031}, "sites": [["Zn", "16b", 0.0016, 0.1696, 0], ["Be", "8a", 0, 0, 0.0005], ["Be", "8a", 0, 0, 0.4999], ["Be", "16b", 0.0009, 0.1655, 0.4991], ["S", "16b", 0.0018, 0.2576, 0.1332], ["S", "16b", 0.0161, 0.4212, 0.6233], ["S", "16b", 0.0162, 0.0825, 0.6174]], "relaxed_in": "r²SCAN", "starting_structure": "a calculated one from the Alexandria database"}, "values": {"band_gap_eV": 4.1, "gap_type": "direct", "valence_top_at": "Γ", "conduction_bottom_at": "Γ", "least_direct_gap_eV": 4.1, "band_gap_with_spin_orbit_eV": 4.08}, "ground_state": {"method": "r²SCAN", "program": "dft", "energy_above_hull_meV_per_atom": 19, "band_gap_eV": 3.55, "magnetic_order": "none"}, "notes_on_the_results": {"notes": ["The gap with spin–orbit coupling is HSE06's, less the 0.02 eV that the coupling takes from the gap in r²SCAN on this structure."], "on_the_method": {"known_error": "In our tests on crystals other than halides to which it gave 4 to 6 eV, HSE06 missed 14 measured band gaps by 0.4 eV on average, nearly always too narrow, and 28 edges of absorption by as much, either way."}}, "run_times": {"this_property": ["HSE06 single point with band energies (24 atoms, 15 k-points, bands at 1 k-point): 67 s on 16 vCPUs (Intel Xeon).", "r²SCAN+SOC single point with band energies (24 atoms, 32 k-points, with a search for the band edges): 8.0 min on 16 vCPUs (Intel Xeon).", "Together these used 2.4 vCPU-hours.", "Of these, the runs added for a study of the band edges with spin–orbit coupling used 2.1 vCPU-hours."]}}